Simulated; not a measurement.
{"fragment": "PF3", "formula": "PF3", "covered_by": "CO*, 9 in the cell, or 5.6 a nm²", "face": "Ir(111)", "about": "Part of a network of reactions for the thermal atomic layer deposition of Ir on itself. The slab was cut from the crystal at rev-vdW-DF2's lattice (a = 3.859 Å), and is 11.1 Å thick, with its lowest 67% of atoms held. In rev-vdW-DF2's tests of this slab with Cl, CO and an adatom, a finer k-mesh than the energies' moved an energy of adsorption by up to 0.02 eV (1.0%), a wider cell (where the site was the same) by 0.05 eV (2.3%), and more held layers by 0.06 eV (2.9%), where the percentages are of those energies' mean size.", "method": "Plane-wave PAW DFT in our DFT code. rev-vdW-DF2 made the structures and vibrations, from starts that learned potentials proposed, and r²SCAN+rVV10, optB88-vdW and RPBE are single points on those structures. optB88-vdW is close kin to rev-vdW-DF2, so their agreement shows little. RPBE has no dispersion, so it binds large fragments too weakly, to the slab and to each other. A star marks what is adsorbed. Energies are electronic, with no zero-point energy unless they say so. PET-MAD ran with D3 dispersion. The slab is Ir150, with its lowest 100 atoms held, in a cell of 1.61 nm² by 27.5 Å, with a dipole correction. Its k-mesh is 2×2 shifted for structures and 3×3 shifted for energies, which are extrapolated from a Gaussian smearing of 0.2 eV. Each energy had a search for lower electronic states. rev-vdW-DF2's also tested for a magnet, and the other methods have spin only where it found one. In a bond or a structure the slab's atoms are marked (s) and the layer's (l), and z is from the slab's highest atom under the layer alone. Atoms count as bonded within 1.22 times the sum of their covalent radii plus 0.1 Å, and hollows of different stacking aren't told apart. Wavenumbers are with the slab held still, so by the reduced mass the stretch of a bond to one of its atoms is too low, by up to about half where that atom is much the lighter. The layer is held still too, so the stretch of a heavy atom's bond to one of its light atoms can be several times too low. The layer's copies are spectators, and whatever the equation names is added to them. Every structure has that same count, which stay whole on the slab but are arranged anew, and its energy is taken against the layer alone, as its own search arranged it, which needn't be the lowest way. What is added can squeeze the spectators into the rest of a small cell, which can cost more than on a wide face at this coverage. Only a metal atom that is added, bare or in a complex, may bond to spectators, and not if one of its ligands is their like. Any other bond to one counts as another species, and so as another step. Whether such a layer would form, or last at a process's temperature, isn't tested here.", "the_layer_alone_in_rev-vdW-DF2": {"copies_by_their_bonds": {"C to 1 Ir": 9}}, "known_errors": ["Against 9 binding energies of H, O and small molecules on Ru, Rh and Ir, derived from measurements, the mean absolute error was 0.33 eV (29% of the mean size) in rev-vdW-DF2, 0.49 (43%) in r²SCAN+rVV10, 0.33 (29%) in optB88-vdW and 0.29 (25%) in RPBE. In rev-vdW-DF2, all of them were too strong. RPBE's error is mostly that of NH₃ and two alkanes, which it binds too weakly or not at all. In rev-vdW-DF2, 7 differences between them of over 0.2 eV (0.61 on average) were 25% off, and 100% had the right sign. So rev-vdW-DF2 missed our pass mark (0.2 eV and 25%, with differences under 50% off and 85% right in sign). Trends between faces are barely tested. No measured case had a halogen, a precursor or a large ligand, or was on Mo or a compound.", "That check is of clean faces. Among spectators only two values were checked, water's binding among O on Ru and CO's barrier to burning among O on Rh (with 0.44 of a layer, against the measured 0.5), and the mean absolute error was 0.18 eV (20% of the mean size) in rev-vdW-DF2, 0.33 (37%) in r²SCAN+rVV10, 0.18 (21%) in optB88-vdW and 0.27 (30%) in RPBE. These are too few for a pass.", "A lower arrangement may exist. A fragment that is no step's reactant has seldom had such a start.", "Of 161 random states and tops on covered faces, a search twice as long from another seed found one lower by over 0.1 eV for 29 (18%), by 1.12 eV at most, and only a higher one for 25. It found one for 1 of the 2 that had none.", "In 14 random cases with no spin in the narrower cells, VASP's r²SCAN+rVV10 gave the saddles' heights over their two ends within 0.008 eV of this program's on average (1.0% of their mean size), and 0.04 eV at worst."], "search": "The learned potential PET-MAD relaxed 73 starts, and then 32 changes to the lowest. Some were set aside, as it broke up (6 starts). Another learned potential relaxed the lowest again. DFT relaxed 3 of the proposed structures.", "reaction": "PF3(g) → PF3*", "its_energy_eV": {"covered": {"rev-vdW-DF2": -1.83, "r²SCAN+rVV10": -2.37, "optB88-vdW": -1.87, "RPBE": -1.01, "range": "1.36 eV, 77% of their mean size (0.54 eV without RPBE)", "signs": "agree"}, "clean": {"rev-vdW-DF2": -1.96, "r²SCAN+rVV10": -2.5, "optB88-vdW": -1.95, "RPBE": -1.33}}, "rise_from_the_clean_face_eV": {"rev-vdW-DF2": 0.13, "r²SCAN+rVV10": 0.13, "optB88-vdW": 0.08, "RPBE": 0.32, "range": "0.24 eV, 145% of their mean size (0.05 eV without RPBE)", "signs": "agree"}, "in_rev-vdW-DF2": {"bonded": "P to 1 Ir", "bonded_on_the_clean_face": "P to 1 Ir", "bonds_to_the_slab_Å": {"P2–Ir(s)": [2.16]}, "own_bonds_Å": {"F1–P2": 1.57, "P2–F3": 1.57, "P2–F4": 1.57}, "bader_charge_e": 0.15, "bader_charges_e": {"F1": -0.8, "P2": 2.53, "F3": -0.79, "F4": -0.79}, "work_function_eV": {"the_layer_alone": 6.1, "with_it": 6.06}, "wavenumbers_cm-1": "49 53 65 207 208 221 357 359 502 825 840 845", "to_the_nearest_spectators_Å": ["F1–O(l) 3.20", "F1–O(l) 3.22", "P2–C(l) 3.33"], "structure_Å": "F1 0.00 0.00 2.77; P2 -0.71 1.24 2.13; F3 -2.05 1.18 2.95; F4 0.02 2.37 2.95; Ir(s) -0.82 1.43 -0.03; O(l) 3.13 -0.65 2.98; O(l) -1.03 -3.04 2.97; C(l) -2.38 4.11 1.81"}, "notes": ["Some of the clean face's values are from a cell of another width."], "run_times": ["a search for a fragment's layers with the learned potential PET-MAD (212 atoms): 5,103 s on 16 vCPUs (AMD EPYC).", "anneals by molecular dynamics, and relaxations with a learned potential, and not DFT (168 atoms): 141 s on one shared H100.", "relaxations with a learned potential, and not DFT, 2 runs (168 to 172 atoms): 1 to 3 s each on one shared H100.", "rev-vdW-DF2 relaxation of a slab in our DFT code, 7 runs (168 to 172 atoms): 200 to 482 s each on 16 vCPUs (AMD EPYC, Intel Xeon).", "a run of our DFT code that needed more memory, 2 runs (168 to 172 atoms): 475 to 559 s each on 16 vCPUs (AMD EPYC, Intel Xeon).", "rev-vdW-DF2 single point on a slab in our DFT code, with a search for lower electronic states, 2 runs (168 to 172 atoms): 722 to 2,767 s each on 32 vCPUs (AMD EPYC, Intel Xeon).", "a search for a fragment's poses with the learned potential PET-MAD (154 atoms): 951 s on 16 vCPUs (AMD EPYC).", "a search for a fragment's poses among spectators with the learned potential PET-MAD (172 atoms): 607 s on 16 vCPUs (AMD EPYC).", "r²SCAN+rVV10 single point on a slab in our DFT code, with a search for lower electronic states, 2 runs (168 to 172 atoms): 873 to 938 s each on 16 vCPUs (Intel Xeon).", "optB88-vdW single point on a slab in our DFT code, with a search for lower electronic states, 2 runs (168 to 172 atoms): 244 to 376 s each on 16 vCPUs (AMD EPYC, Intel Xeon).", "RPBE single point on a slab in our DFT code, with a search for lower electronic states, 2 runs (168 to 172 atoms): 168 to 244 s each on 16 vCPUs (AMD EPYC, Intel Xeon).", "rev-vdW-DF2 single point on a slab in our DFT code, with a search for lower electronic states (168 atoms): 240 s on 16 vCPUs (Intel Xeon).", "rev-vdW-DF2 force constants of an adsorbate by finite differences in our DFT code (172 atoms): 1,223 s on 16 vCPUs (AMD EPYC)."]}